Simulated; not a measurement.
{"formula": "BaPdO(AsO4)", "space_group": "C2/c", "property": "electric field gradients and quadrupole couplings", "method": {"name": "r²SCAN", "program": "dft", "known_error": "In our tests on 74 crystals, none a known magnet or with a U, 83 quadrupole couplings lay typically 10% from the measured ones, but small ones can be far off, and in four salts with nearly degenerate d orbitals Fe's Mössbauer splittings were mostly 1.6 to 3 times too large."}, "notes": ["The gradients are for atoms at rest. Vzz is the tensor's principal value of largest size. A coupling is the size of eQVzz/h, for the isotope's tabulated quadrupole moment Q (Stone, IAEA, INDC(NDS)-0833, 2021). A site's number counts its element's sites in the structure's order.", "The gradients are those of the magnetic state, whose order, uneven filling of the orbitals or slight distortion can give a site a gradient or an asymmetry that the structure's symmetry forbids. Where it makes a site's atoms differ, the largest is given. An NQR line leaves out the hyperfine field of that order, which would split it.", "The remaining notes are on the crystal's structure and ground state.", "r²SCAN can choose the wrong magnetic order, or give one to a crystal that really has none."], "caution": "Some of these results are doubtful; see the notes after them.", "structure": {"cell": {"a": 7.563, "b": 9.65, "c": 6.957, "beta": 103.92}, "sites": [["Ba", "4e", 0, 0.357, 0.25], ["Pd", "4a", 0, 0, 0], ["As", "4e", 0, 0.7161, 0.25], ["O", "4e", 0, 0.0752, 0.25], ["O", "8f", 0.1215, 0.1802, 0.6257], ["O", "8f", 0.135, 0.3865, 0.9175]], "relaxed_in": "r²SCAN", "starting_structure": "a calculated one from the Alexandria database"}, "values": {"sites": {"Ba": {"Vzz_1e21_V_per_m2": 5.85, "asymmetry": 0.16, "isotope": "137Ba", "quadrupole_coupling_size_MHz": 33.4, "highest_NQR_line_MHz": 16.8}, "Pd": {"Vzz_1e21_V_per_m2": null}, "As": {"Vzz_1e21_V_per_m2": 6.63, "asymmetry": 0.62, "Vzz_axis": "at 83° to its shortest bond (to O)", "isotope": "75As", "quadrupole_coupling_size_MHz": 49.9, "highest_NQR_line_MHz": 26.5}, "O1": {"Vzz_1e21_V_per_m2": -8.1, "asymmetry": 0.15, "isotope": "17O", "quadrupole_coupling_size_MHz": 5.02, "highest_NQR_line_MHz": 1.5}, "O2": {"Vzz_1e21_V_per_m2": 11.8, "asymmetry": 0.89, "isotope": "17O", "quadrupole_coupling_size_MHz": 7.3, "highest_NQR_line_MHz": 1.97}, "O3": {"Vzz_1e21_V_per_m2": 13.0, "asymmetry": 0.17, "isotope": "17O", "quadrupole_coupling_size_MHz": 8.05, "highest_NQR_line_MHz": 2.4}}}, "ground_state": {"method": "r²SCAN", "program": "dft", "energy_above_hull_meV_per_atom": 76, "magnetic_order": "antiferromagnetic"}, "notes_on_the_results": {"notes": ["In 10²¹ V/m², Vzz comes out as +9.75 (asymmetry 0.78) at Pd. That isn't given as a value, since it's what is left of large parts that cancel, on which our codes have disagreed.", "By Löwdin's projections, As's p orbital along the axis of Vzz holds 0.67 electrons, and the two across it 0.68 each on average. These counts move charge from anions to cations, so they compare only between sites with like neighbours, and to about 0.03 electron. In our tests an imbalance of under 0.2 electron followed the gradient poorly.", "Where the asymmetry is near 1, Vzz's sign and axis say little.", "The remaining notes are on the crystal's structure and ground state.", "In r²SCAN, a gap as narrow as this crystal's is often half the real one, or less."]}, "run_times": {"this_property": ["r²SCAN single point with electric field gradients (16 atoms, 180 k-points, spin-polarised): 82 s on 16 vCPUs (AMD EPYC).", "r²SCAN single point (16 atoms, 180 k-points, spin-polarised): 62 s on 16 vCPUs (AMD EPYC).", "Together these used 38 vCPU-minutes."]}}